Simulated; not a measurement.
{"formula": "Na3Mg2TaO6", "space_group": "C2/m", "property": "Bader charges", "method": {"name": "r²SCAN, with Bader's analysis of the density", "program": "our DFT code", "known_error": "In our tests on over 100 crystals, our DFT code's and VASP's mean charges of an element differed by 0.01 e in the median, and by about 0.3 e at most, in perchlorates, where our DFT code's match a calculation with all the electrons."}, "notes": ["A Bader charge is not an oxidation state: in a salt it's usually smaller, and in an alloy it also counts how the atoms share the space.", "Our own script averages the atoms' charges, and gives any maximum of the density on a bond between two like atoms of a non-metal or metalloid to those atoms.", "The values leave out spin–orbit coupling.", "The remaining notes are on the crystal's structure and ground state.", "In a wide-gap oxide of Ti, V, Nb, Ta, Mo or W, the gap in r²SCAN is typically 0 to 15% below the measured edge of absorption, by our tests."], "structure": {"cell": {"a": 5.314, "b": 9.2, "c": 5.648, "beta": 108.27}, "sites": [["Na", "2a", 0, 0, 0], ["Na", "4g", 0, 0.3275, 0], ["Mg", "4h", 0, 0.1663, 0.5], ["Ta", "2d", 0, 0.5, 0.5], ["O", "4i", 0.2513, 0, 0.7032], ["O", "8j", 0.2263, 0.3415, 0.7037]], "relaxed_in": "r²SCAN", "starting_structure": "a calculated one from the Alexandria database"}, "values": {"mean_charges_e": {"Na": 0.86, "Mg": 1.75, "Ta": 2.97, "O": -1.51}, "mean_basin_volumes_Å3": {"Na": 7.7, "Mg": 4.6, "Ta": 8.9, "O": 15.0}}, "ground_state": {"method": "r²SCAN", "program": "our DFT code", "energy_above_hull_meV_per_atom": 7, "magnetic_order": "none"}, "run_times": {"this_property": ["Our DFT code, r²SCAN single point with Bader charges (12 atoms, 288 k-points): 10 s on 4 vCPUs (AMD EPYC)."]}}